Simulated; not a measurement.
{"formula": "HgIn2Se4", "space_group": "I-4", "property": "Raman spectrum", "method": {"name": "harmonic modes at Γ, from force constants by displacements in r²SCAN+rVV10, and Born charges and Raman tensors by perturbation theory in r²SCAN, with Placzek's formula for a powder's areas at 532 nm and 300 K, off resonance", "program": "The DFT code, with our own scripts for the modes, their symmetries and their areas", "known_error": "In our tests on 40 insulators, half of 110 measured Raman lines were met within 1.4%, and nine in ten within 7%; the line of largest area was the one that is measured strongest in 8 of 10 crystals (whose spectra we took from memory), and no efficiency was set against a measured one."}, "notes": ["Strongest means of largest area. Widths aren't calculated, and a narrow line may stand taller.", "Only a few kinds of bond are examined in naming a mode's motion, so it may also stretch others.", "Stability away from Γ wasn't calculated.", "The values leave out spin–orbit coupling.", "The remaining notes are on the crystal's structure and ground state.", "Without spin–orbit coupling, a narrow gap in r²SCAN+rVV10 of a compound of Sb, Te, Hg or Tl can be too wide as well as too narrow.", "With spin–orbit coupling a gap in r²SCAN+rVV10 is usually too narrow, so it needn't be nearer the real one than the gap without."], "caution": "Some of these results are doubtful; see the notes after them.", "values": {"lines_allowed_by_symmetry": 13, "strongest_line_cm-1": 133, "strongest_line_percent_of_area": 65, "strongest_line_efficiency_1e-9_per_cm_per_sr": 8000, "total_efficiency_1e-9_per_cm_per_sr": 12000, "lines": [{"frequency_cm-1": 43, "symmetry": "E", "area_percent_of_strongest": null, "kinetic_energy_and_motion": "Hg 51%, Se 31%, In 19%"}, {"frequency_cm-1": 47, "symmetry": "B", "area_percent_of_strongest": null, "kinetic_energy_and_motion": "Hg 52%, In 29%, Se 19%"}, {"frequency_cm-1": 73, "symmetry": "E", "area_percent_of_strongest": 17, "kinetic_energy_and_motion": "In 58%, Se 38%"}, {"frequency_cm-1": 92, "symmetry": "B", "area_percent_of_strongest": 5, "kinetic_energy_and_motion": "In 53%, Se 47%"}, {"frequency_cm-1": 133, "symmetry": "A", "area_percent_of_strongest": 100, "kinetic_energy_and_motion": "Se 100%"}, {"frequency_cm-1": 143, "symmetry": "E", "area_percent_of_strongest": 11, "kinetic_energy_and_motion": "Se 76%, Hg 18%; stretches Hg–Se"}, {"frequency_cm-1": 156, "symmetry": "B", "area_percent_of_strongest": 2, "kinetic_energy_and_motion": "Se 62%, Hg 20%, In 18%; stretches Hg–Se"}, {"frequency_cm-1": 171, "symmetry": "A", "area_percent_of_strongest": 7, "kinetic_energy_and_motion": "Se 100%; stretches Hg–Se"}, {"frequency_cm-1": 185, "symmetry": "B", "area_percent_of_strongest": 2, "kinetic_energy_and_motion": "Se 68%, In 32%; stretches In–Se"}, {"frequency_cm-1": 189, "symmetry": "A", "area_percent_of_strongest": 2, "kinetic_energy_and_motion": "Se 100%; stretches In–Se"}, {"frequency_cm-1": 195, "symmetry": "E", "area_percent_of_strongest": 4, "kinetic_energy_and_motion": "Se 50%, In 49%; stretches In–Se"}, {"frequency_cm-1": 210, "symmetry": "E", "area_percent_of_strongest": 3, "kinetic_energy_and_motion": "Se 62%, In 38%; stretches In–Se"}, {"frequency_cm-1": 220, "symmetry": "B", "area_percent_of_strongest": "<1", "kinetic_energy_and_motion": "Se 62%, In 38%; stretches In–Se"}], "optical_modes_by_where_symmetry_allows_them": {"Raman": "3A", "Raman and infrared": "5B + 5E"}, "mean_electronic_permittivity": 7.7}, "structure": {"cell": {"a": 5.877, "c": 11.575}, "sites": [["Hg", "2a", 0, 0, 0], ["In", "2b", 0, 0, 0.5], ["In", "2c", 0, 0.5, 0.25], ["Se", "8g", 0.2217, 0.2674, 0.639]], "relaxed_in": "r²SCAN+rVV10", "starting_structure": "a measured one from the Crystallography Open Database"}, "ground_state": {"method": "r²SCAN+rVV10", "program": "dft", "energy_above_hull_meV_per_atom": 0, "magnetic_order": "none"}, "notes_on_the_results": {"notes": ["Its lines under 50 cm⁻¹ aren't counted among the strongest, in the shares or in the efficiencies. They lie close to the laser's own line, and their areas go nearly as the inverse square of an unsure frequency. As calculated, and in percent of the strongest line above 50 cm⁻¹, those areas are 41 at 43 and 6 at 47 cm⁻¹.", "In the vibration at 133 cm⁻¹, with the largest move of an atom taken as 0.1 Å, the first-order changes of length include +0.03 to +0.04 Å for In–Se (2.60 to 2.61 Å long) and +0.05 Å for Hg–Se (2.67 Å long).", "For the three strongest lines above 50 cm⁻¹, the sites with at least 15% of the kinetic energy are: Se (100%) in the A line at 133 cm⁻¹; In1 (42%), Se (38%) and In2 (15%) in the E line at 73 cm⁻¹; Se (76%) and Hg (18%) in the E line at 143 cm⁻¹. An element's sites are numbered in the structure's order.", "With a least direct gap of only 1.00 eV in r²SCAN+rVV10, the Raman strengths are rough, and in our test a gap of 1.2 eV gave ZnO the wrong strongest line. They grow fast as a gap narrows, so any error in the gap shows in them, and a laser of 2.33 eV that is near the real gap, or above it, gives other strengths, by resonance.", "Polar modes are given at their transverse frequencies, with only the Raman area that is scattered within about 15 cm⁻¹ of those. Their longitudinal and oblique waves scatter at other frequencies, up to 231 cm⁻¹, and are left out of the lines, the total and the shares."]}, "run_times": {"this_property": ["r²SCAN+rVV10 finite-difference Γ-point phonons with their ground state (7 atoms, 128 k-points): 50 s on 16 vCPUs (AMD EPYC).", "r²SCAN DFPT permittivity and Born charges with their ground state (7 atoms, 128 k-points, 432-point k-mesh for the density and further k-points of its own for the field's response): 1.8 min on 16 vCPUs (AMD EPYC).", "r²SCAN DFPT Raman tensors and χ⁽²⁾ with their ground state (7 atoms, 4×4×4 k-mesh, 9×9×9 k-mesh for the density and further k-points of its own for the field's response): 5.8 min on 16 vCPUs (AMD EPYC).", "Together these used 2.2 vCPU-hours."]}}